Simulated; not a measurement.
{"formula": "Sr2Ir3ZnSn4", "space_group": "P-4m2", "property": "electric field gradients and quadrupole couplings", "method": {"name": "r²SCAN", "program": "dft", "known_error": "These runs use's own PAW data, which differ from the ground state's."}, "notes": ["The gradients are for atoms at rest. Vzz is the tensor's principal value of largest size. A coupling is the size of eQVzz/h, for the isotope's tabulated quadrupole moment Q (Stone, IAEA, INDC(NDS)-0833, 2021). A site's number counts its element's sites in the structure's order.", "Spin–orbit coupling is left out, which can move the gradients at and beside Ir and Sn. In our tests it moved some heavy elements' by next to nothing, and Bi's in Bi₂Se₃ by over half."], "caution": "Some of these results are doubtful; see the notes after them.", "values": {"sites": {"Sr": {"Vzz_1e21_V_per_m2": 3.28, "asymmetry": 0.51, "isotope": "87Sr", "quadrupole_coupling_size_MHz": 24.2, "highest_NQR_line_MHz": 3.95}, "Ir1": {"Vzz_1e21_V_per_m2": -0.53, "asymmetry": 0.0, "Vzz_axis": "along c", "isotope": "191Ir", "quadrupole_coupling_size_MHz": 10.5, "highest_NQR_line_MHz": 5.24}, "Ir2": {"Vzz_1e21_V_per_m2": -7.34, "asymmetry": 0.33, "Vzz_axis": "along c (towards a neighbouring Sn)", "isotope": "191Ir", "quadrupole_coupling_size_MHz": 145, "highest_NQR_line_MHz": 73.7}, "Zn": {"Vzz_1e21_V_per_m2": 0.47, "asymmetry": 0.0, "isotope": "67Zn", "quadrupole_coupling_size_MHz": 1.39, "highest_NQR_line_MHz": 0.416}, "Sn1": {"Vzz_1e21_V_per_m2": -7.28, "asymmetry": 0.0}, "Sn2": {"Vzz_1e21_V_per_m2": -7.67, "asymmetry": 0.0}, "Sn3": {"Vzz_1e21_V_per_m2": 7.53, "asymmetry": 0.3}}}, "structure": {"cell": {"a": 4.536, "c": 11.021}, "sites": [["Sr", "2g", 0, 0.5, 0.2494], ["Ir", "1a", 0, 0, 0], ["Ir", "2g", 0, 0.5, 0.6279], ["Zn", "1b", 0.5, 0.5, 0], ["Sn", "1c", 0.5, 0.5, 0.5], ["Sn", "1d", 0, 0, 0.5], ["Sn", "2g", 0, 0.5, 0.8676]], "relaxed_in": "r²SCAN", "starting_structure": "a calculated one from the Alexandria database"}, "ground_state": {"method": "r²SCAN", "program": "dft", "energy_above_hull_meV_per_atom": 78, "magnetic_order": "none"}, "notes_on_the_results": {"notes": ["By Löwdin's projections in the DFT code, Ir1's d orbitals hold 8.30 electrons, and dxy + dx²−y² − (dxz + dyz)/2 − dz² is −0.02, with z along the axis of Vzz; Ir2's d orbitals hold 8.28 electrons, and dxy + dx²−y² − (dxz + dyz)/2 − dz² is −0.01, with z along the axis of Vzz. These counts move charge from anions to cations, so they compare only between sites with like neighbours, and to about 0.03 electron. A positive imbalance makes Vzz more positive, but uneven p orbitals, which aren't counted, often outweigh it.", "The gradient at Ir1 and Ir2 is less sure than the known error says.", "At Sr, Zn, Sn1, Sn2 and Sn3, a coarser mesh of k-points may change the gradient by up to a quarter, or by 0.04 × 10²¹ V/m² where it is small."]}, "run_times": {"this_property": ["r²SCAN single point with electric field gradients (10 atoms, 1,690 k-points): 2.5 min on 4 vCPUs (Intel Xeon).", "r²SCAN single point with electric field gradients on a coarser k-mesh as a check (10 atoms, 784 k-points): 1.9 min on 4 vCPUs (Intel Xeon).", "r²SCAN single point (10 atoms, 384 k-points): 44 s on 4 vCPUs (AMD EPYC).", "Together these used 21 vCPU-minutes."]}}